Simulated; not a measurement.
{"film": "amorphous In–Ga–Zn oxide (In:Ga:Zn = 2:1:2)", "defect": "two H in an oxygen vacancy", "method": "Plane-wave PAW DFT in VASP 6.6.1, with the potentials In_d, Ga_d_GW, Zn, O and H, at 450 eV, in a periodic amorphous cell of about 72 metal atoms, made self-consistent at the one k-point (¼, ¼, ¼). Each run begins with a rough one in PBEsol, which in a charged cell gives a BRMIX warning, as it starts from neutral atoms. Every run is a single point at a structure that r²SCAN relaxed in our DFT code, in a cell that a learned potential had quenched. A defect's structure is a minimum from a search about one site. It needn't be the lowest there, nor its charge the stable one. The cell has one defect for about 100 O, and a uniform background cancels any charge. Its O are matched to the perfect film's by the least movement, which also names any vacant site, and a distance from the defect is from the nearest of that site and its H. r²SCAN and LAK are meta-GGAs, and HSE06 is a screened hybrid. A shift is a core electron's binding energy, as XPS sees it, less its element's mean in the perfect cell. An initial-state shift has no hole, and is that of the depth of r²SCAN's 1s level, for the metals too. A shift with the hole comes from the cost in total energy of taking an electron from one atom's O 1s, In 3d, Ga 2p or Zn 2p shell and out of the cell, while the valence electrons relax, without spin, and the atoms and the other core electrons are held. That cost less the 1s level's depth is set against its mean over eight O, or two atoms of that metal, drawn at random from the perfect cell, and the difference is added to the initial-state shift. A defect's cell is aligned with the perfect one on the levels of the half of the atoms that lie furthest from the defect. The atoms described are any hydroxyl's O, the nearest metal to any H on metal and, where electrons are trapped, the nearby metal or pair of metals whose spheres gain most s electrons in r²SCAN. Beside an H, those must also match the metals that hold the electrons in our DFT code. If that leaves no O or no metal, the most changed one is added, which is that within 4 Å whose 1s level the defect moves most, up or down. In, Ga and Zn count as bonded to O within 2.65, 2.35 and 2.5 Å, and to H within 2.45, 2.2 and 2.25, and H to O within 1.3.", "film's_making": "The film is modelled by 7 cubic, periodic and stoichiometric cells of 161 atoms, with no surface and no hydrogen of their own. A learned potential cooled each from a melt, at 10 K/ps from 1,900 to 700 K, at no pressure. 1 more of this film's cells was dropped for beginning to crystallise. r²SCAN relaxed the cells to zero pressure, though a cube keeps a shear stress of about 1 GPa, and aged them: it put a vacancy (neutral, and +2) or a proton at each O, or a hydride beside each metal atom, relaxed, undid that and relaxed again, and kept any form that was over 0.04 eV lower with no O–O or metal–metal bond. A wider search can still find lower ones. A sputtered or ALD film isn't made so, and its structure may differ.", "known_errors": "An initial-state shift can have the wrong sign beside a defect: in our first 450 or so defects, r²SCAN's hole added 0.4 to 1.0 eV at a hydroxyl, and took 0.3 to 1.0 eV from a metal with trapped electrons, 0.2 ± 0.1 from a hydride's metal and 0.1 ± 0.2 from an O beside a vacancy. Beside a charged defect that was alone, with no free carriers, the shifts would be roughly 0.2 eV higher for each positive charge and lower for each negative one, which can be 100% of them, and that isn't added. The few drawn atoms leave the zero of the shifts with a hole unsure by about 0.04 eV, or 8% of a shift of 0.5 eV. In five defects' cells, a cutoff of 600 eV or four k-points moved r²SCAN's shifts by at most 0.01 eV, or 2% of their mean size. Between gases, such shifts were within about 5% of those of PySCF with all electrons, though each metal had only two or three gases. No larger cell was tried, and no second code has repeated a film.", "lab_check": "Against hydroxyls' measured O 1s shifts in eight crystalline hydroxides and oxyhydroxides, r²SCAN's were 14% (0.16 eV) off on average, mostly too small, which passes our bar of 25%. LAK's and HSE06's were 12% off. In amorphous InGaZnO₄, ZnGa₂O₄ and ZnAl₂O₄, seven separations of O 1s from a metal's line, less the same in that metal's own oxide, were 92% (0.23 eV) off in r²SCAN, which misses that bar, though the sources themselves scatter by 0.1 to 0.3 eV. The shifts of metal–metal bonds in GaSe and InSe had the right sign and were 33% too small, but are too few for a test. No shift at a vacancy or a hydride was checked.", "series": "XPS shifts: pairs of H in oxygen vacancies in amorphous In–Ga–Zn oxide (In:Ga:Zn = 2:1:2)", "cell": {"name": "cell 4, site 117", "atoms_with_no_defect": "In28 Ga14 Zn28 O91", "side_Å": 12.72, "film's_density_g/cm³": 6.03}, "charge": "+2", "hydrogen_is": "one H on metal and a hydroxyl", "metals_about_the_vacant_site_in_the_perfect_film": "In2Zn2", "atoms_within_4_Å_of_the_defect_or_described_below,_by_their_numbers_in_this_cell,_xyz_in_Å": "the vacant site: -0.06 -0.18 0.67; H 160: 0.00 0.00 0.00; H 161: 2.09 1.12 -0.91; O 155: 2.65 0.31 -0.71; O 115: 1.20 2.06 -1.86; In 18: -0.46 0.65 -1.75; In 26: 1.20 -1.56 -0.41; In 23: 3.07 2.27 -2.91; O 153: 2.11 -1.36 1.44; O 144: 0.07 -1.35 -2.25; Zn 49: 1.29 -0.34 2.99; In 4: 3.74 0.14 1.08; Zn 69: 3.76 -0.78 -2.20; O 87: -2.54 -0.37 -1.42; Zn 47: -2.11 -0.98 2.65; O 111: -0.32 -0.99 3.64; O 121: 4.10 3.39 -1.49; O 149: -2.46 -2.32 1.33; O 78: 4.42 0.73 -3.26; Zn 43: 0.70 3.90 -2.44; O 154: -2.71 0.80 2.78; O 109: 0.21 -3.50 -0.50; O 90: -0.80 3.33 0.92; O 81: -1.85 2.18 -2.09; O 114: 2.93 3.49 1.60; O 131: 2.78 -2.33 -1.57; O 112: 5.20 -0.86 -0.58; O 79: 2.63 0.99 2.96; In 0: 1.10 4.18 0.98; O 99: 5.34 1.63 1.01; In 2: 4.68 3.60 0.46; O 75: -0.06 0.89 -4.16; Zn 61: -1.63 -3.75 0.35; Zn 42: -2.05 3.31 -0.50; O 100: 1.35 4.99 -0.98", "about_this_form": ["This form is a minimum in r²SCAN, but not in HSE06. Relaxing it in HSE06 in our DFT code led to another structure, with a move of 0.6 Å. All values here, HSE06's included, are at r²SCAN's structure."], "atoms": [{"line": "O 1s of atom 155", "is": "a hydroxyl's O", "neighbours_(and_how_many_O_each_metal_has)": "In at 2.10 Å (6 O), Zn at 2.15 Å (5 O), In at 2.38 Å (5 O); H at 1.003 Å", "from_the_defect_Å": 1.0, "in_the_perfect_film": "Zn at 2.10 Å (6 O), In at 2.11 Å (6 O), In at 2.20 Å (5 O), In at 2.28 Å (6 O)", "moved_from_there_Å": 0.15, "initial-state_shift_in_r²SCAN_eV": 0.5, "of_which_the_change_from_the_perfect_film_eV": 0.92, "shift_with_the_hole_eV": {"r²SCAN": 1.04, "LAK": 1.15, "HSE06": 1.05}}, {"line": "In 3d of atom 18", "is": "the nearest metal to an H on metal", "neighbours": "O at 2.10, 2.13, 2.18, 2.34 and 2.46 Å; H at 1.92 Å; nearest metal In at 3.07 Å", "from_the_defect_Å": 1.92, "in_the_perfect_film": "O at 2.11, 2.11, 2.13, 2.14 and 2.38 Å; nearest metal In at 3.03 Å", "moved_from_there_Å": 0.57, "initial-state_shift_in_r²SCAN_eV": 0.36, "of_which_the_change_from_the_perfect_film_eV": 0.1, "shift_with_the_hole_eV": {"r²SCAN": 0.21, "LAK": 0.22, "HSE06": 0.17}}], "other_atoms_within_4_Å": {"columns": "the atom (and its neighbours), its distance from the defect in Å, its initial-state shift in r²SCAN, and the change in that from the perfect film, in eV", "rows": ["O 115 (In2Zn) 1.61 -0.34 0.21", "In 26 (5 O and 1 H, was 6 O) 2.01 0.17 0.33", "In 23 (5 O) 2.51 -0.12 0.06", "O 153 (In3Zn) 2.59 0.27 0.18", "O 144 (In3Ga) 2.63 0.08 0.01", "Zn 49 (4 O) 2.69 0.51 0.46", "In 4 (6 O) 2.76 0.23 0.23", "Zn 69 (5 O, was 6 O) 2.84 -0.23 0.05", "O 87 (InGa2) 2.93 -0.27 -0.28", "Zn 47 (4 O) 2.96 0.07 0.21", "O 111 (In2Zn2) 3.09 0.47 0.41", "O 121 (In3) 3.09 -0.67 0.03", "O 149 (Zn3) 3.29 -0.02 -0.12", "O 78 (InZn3) 3.33 -0.18 0.01", "Zn 43 (4 O) 3.47 -0.36 0.19", "O 154 (InGaZn) 3.52 -0.02 0.17", "O 109 (In2GaZn) 3.53 0.38 0.02", "O 90 (InZn2) 3.54 -0.19 -0.09", "O 81 (In2GaZn) 3.54 0.17 -0.08", "O 114 (In2Zn) 3.56 -0.08 0.09", "O 131 (InGaZn) 3.58 -0.29 0.00", "O 112 (InGaZn2) 3.71 -0.12 0.08", "O 79 (InZn3) 3.73 0.11 0.29", "In 0 (5 O) 3.73 0.10 -0.14", "O 99 (In2Zn2) 3.81 0.54 0.39", "In 2 (5 O) 3.84 -0.11 0.15", "O 75 (In3Zn, was In2Zn) 3.90 -0.06 0.32", "Zn 61 (5 O) 3.92 0.19 -0.06", "Zn 42 (4 O) 3.92 -0.63 -0.17", "O 100 (In3Zn) 3.95 0.04 0.00"]}, "initial-state_shifts_in_r²SCAN_of_the_cell's_89_O_other_than_a_hydroxyl's": {"mean_change_from_the_perfect_film_of_the_19_within_4_Å_eV": 0.09, "greatest_eV": {"here": 0.84, "at_the_same_sites_in_the_perfect_film": 0.84}, "number_over_+0.8_eV": {"here": 2, "at_the_same_sites_in_the_perfect_film": 3}}, "rough_addition_to_the_shifts_beside_the_defect_if_it_were_alone,_with_no_background_or_free_carriers,_as_a_point_charge_in_the_film's_calculated_static_permittivity_eV": 0.4, "mean_seconds_for_one_hole_on_16_vCPUs,_with_the_last_two_starting_from_r²SCAN's_orbitals": {"the start in PBEsol": 198, "r²SCAN": 328, "LAK": 388, "HSE06": 2030}, "run_times": ["r²SCAN ground state, with core levels and field gradients, in VASP, 2 runs (161 to 162 atoms): 532 to 863 s each on 16 vCPUs (Intel Xeon).", "single points with a core hole in r²SCAN, then LAK, then HSE06, in VASP, 2 runs (162 atoms): 2,052 to 3,840 s each on 16 vCPUs (AMD EPYC, Intel Xeon).", "LAK ground state, with core levels and field gradients, in VASP (162 atoms): 984 s on 16 vCPUs (AMD EPYC).", "HSE06 ground state, with core levels and field gradients, in VASP (162 atoms): 2,855 s on 16 vCPUs (Intel Xeon)."]}